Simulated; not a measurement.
{"material": "amorphous SiO₂/largely crystalline HfO₂ with an oxide layer of 50% Dy and 50% P", "family": "dipole layers between amorphous silica and largely crystalline hafnia", "design": {"dopant": "Dy", "codopant": "P", "share": 50}, "added_cations_1e14_per_cm2": {"Dy": 3.63, "P": 3.63}, "method": "Learned potentials made this structure. NEP89 quenched the two films, and PET-MAD relaxed them, and then, with every mass set to 25 u, melted the middle of the stack at 5000 K, held it at 3200 K for 4.5 ps, cooled it to 1400 K in 9 ps and then to 100 K, and relaxed it. r²SCAN in our DFT code at 500 eV (PAW, Γ point, dipole correction) then relaxed it for up to 12 steps, towards 0.12 eV/Å. Atoms tagged 0 stayed where the potentials put them, and those tagged 2 moved as one body. The undoped stacks' and crystalline oxides' values were calculated beforehand in our DFT code, with the same PAW files. A threshold shift is the vacuum step of a blank, which is the same stack with a layer of HfO₂, less this stack's. The learned potential is poor for open 4f shells, so it melted Y in place of Dy, and only the DFT relaxation tells the two apart. There Dy is trivalent, with its 4f electrons held in the core, so their levels are left out of the gap. In trials with P alone, no chain of bonds joined the silica to the hafnia in 3 of 16 cells. The shift of such a cell is that of two separate faces with the oxide between them, and not of a bonded gate stack.", "check_against_measurements": "This method missed its check: for six elements, differences between mean shifts were 0.32 V off, where 0.25 was allowed and predicting no change gives 0.44. That supports a large change's direction, and not its size. The other quantities are unchecked. Measured with Dy alone, in other stacks: about −0.25 V from a 1 nm cap, of which an unknown share reached the interface (Van Elshocht et al., Journal of Vacuum Science and Technology B 27, 209, 2009). No measured shift was compared for P.", "limits": "There is no silicon channel, gate metal or fixed charge, and the layer was put at the interface by hand. The potentials have no explicit long-range electrostatics. PET-MAD's energies favour large dipoles more than r²SCAN's do, so it probably exaggerates differences between layers. The slab's free faces can set its gap. The melt's height is fixed by an assumed volume for each oxide, which the added thickness mostly repeats.", "note": "This is one small glass. Its step scatters from glass to glass by 0.6 to 1.2 V, depending on the layer, so only the mean of many is a prediction. A state's shares are as our DFT code divides it among the atoms, and another division would give other shares.", "caution": "Some of these results are doubtful; see the notes after them.", "zero_of_the_shifts": "The blank only adds HfO₂ to HfO₂, which should shift nothing, yet its vacuum step lies 0.26 ± 0.05 V from that of the stack with no layer, for an unknown cause. So the zero of these shifts is unsure by about that much, and those from the blank were mostly more negative than the measured ones. This layer's mean shift is negative from the blank and positive from the stack with no layer, so the calculation doesn't show which way it moves a threshold.", "threshold_shift_of_all_cells_V": {"mean": -0.204, "standard_error": 0.08, "cells": 128, "mean_from_the_stack_with_no_layer": 0.061}, "r2SCAN": {"vacuum_step_hafnia_less_silica_eV": -1.211, "slab_gap_eV": 3.946, "highest_filled_state_shares": {"Si": 0.04, "O": 0.94, "Hf": 0.01, "P": 0.0, "Dy": 0.0}, "lowest_empty_state_shares": {"Si": 0.0, "O": 0.41, "Hf": 0.59, "P": 0.0, "Dy": 0.0}, "threshold_shift_V": -0.405, "largest_force_left_eV_per_angstrom": 0.309, "dopants": {"Dy": {"effective_coordination_number": 5.78, "oxygen_bond_angstrom": 2.295, "share_of_its_oxygens_on_Si": 0.32, "share_of_its_oxygens_on_Hf": 0.41}, "P": {"effective_coordination_number": 3.94, "oxygen_bond_angstrom": 1.537, "share_of_its_oxygens_on_Si": 0.07, "share_of_its_oxygens_on_Hf": 0.47}}, "Si_O_Si_bridges": 45, "oxygens_on_one_Si": 6, "O_O_bonds": 0}, "structure_from_the_learned_potentials": {"cell_angstrom": [10.5, 10.5, 30.0], "elements": "Si O Si O O O O O O Si O O O O Si Si O Si O Si O O O O Si O Si Si O O Si O O Si Si Si O O O Si O Si O O O Si Si Si Si O O O O O O O O O O O Si Si O O Si O O Si O O O O Hf O O O O O O O O O O O Hf Hf Hf O Hf O O O O O Hf Hf O O Hf O Hf O O O Hf O O O O Hf Hf O O Hf O O O O Hf Hf O O Hf Hf O O Hf O O Hf O O O Hf Hf O O O Hf O Hf O Hf O P O Dy O Dy O O O O O P O O O O O Dy O O Dy O P P O", "tags": "111010101100101011100001100001100000100110101101111001101110001000011100111121222112111212221112212122221211222122212111211211122111122112212222111111111111111111111111", "positions_angstrom": [[5.009, 0.244, 12.793], [10.465, 1.097, 10.589], [2.648, 8.137, 12.13], [9.895, 1.526, 6.301], [7.627, 3.231, 13.28], [2.95, 8.216, 5.579], [5.821, 9.52, 12.105], [3.954, 6.67, 9.004], [9.815, 3.271, 11.918], [7.574, 1.609, 13.71], [7.539, 0.433, 5.533], [5.524, 9.154, 5.504], [1.443, 7.054, 11.836], [8.316, 4.594, 7.945], [6.725, 9.025, 10.902], [4.426, 3.384, 8.827], [3.252, 3.339, 12.628], [7.216, 4.538, 9.124], [2.116, 2.44, 10.465], [0.412, 2.685, 6.844], [1.203, 8.597, 7.49], [1.874, 0.763, 8.468], [1.94, 2.366, 6.428], [7.232, 6.01, 9.817], [8.142, 6.454, 11.063], [10.326, 4.081, 6.279], [7.068, 9.426, 5.974], [8.041, 10.284, 8.574], [0.317, 2.795, 8.473], [5.769, 8.344, 9.82], [10.17, 1.624, 12.123], [9.375, 7.399, 7.524], [2.1, 6.208, 7.073], [9.219, 7.242, 5.907], [4.06, 9.236, 6.234], [2.875, 1.327, 7.278], [0.884, 1.612, 13.16], [3.12, 4.274, 8.498], [8.546, 5.795, 5.582], [8.274, 3.798, 11.875], [8.814, 0.997, 12.81], [1.636, 7.568, 6.3], [7.8, 7.945, 11.489], [5.764, 4.244, 8.474], [7.657, 3.556, 10.394], [3.477, 2.419, 11.37], [8.265, 1.59, 6.41], [4.26, 8.219, 9.307], [0.576, 6.818, 10.524], [4.623, 3.013, 10.376], [7.595, 10.156, 10.112], [0.289, 7.352, 5.374], [3.415, 0.221, 6.235], [9.687, 6.076, 10.822], [3.292, 8.547, 10.622], [9.588, 9.929, 8.238], [7.919, 5.369, 12.29], [4.326, 10.33, 14.15], [2.061, 9.338, 12.964], [7.849, 1.303, 7.988], [10.303, 8.498, 8.288], [2.657, 5.803, 8.548], [1.401, 5.878, 9.533], [7.112, 9.356, 7.606], [8.732, 4.411, 6.401], [4.313, 8.902, 7.785], [8.168, 8.371, 5.373], [1.034, 1.736, 9.506], [3.924, 0.903, 11.761], [0.115, 8.198, 9.828], [4.19, 2.051, 7.924], [7.878, 3.098, 5.908], [6.205, 4.523, 17.833], [4.073, 4.048, 17.714], [4.764, 1.637, 16.128], [9.727, 4.242, 14.772], [0.767, 4.322, 24.626], [9.321, 6.763, 18.508], [4.269, 4.322, 24.626], [0.768, 9.571, 24.627], [9.52, 1.913, 22.617], [5.734, 6.487, 18.228], [0.276, 10.095, 17.832], [7.768, 9.57, 24.626], [6.006, 6.613, 20.317], [3.374, 4.444, 19.575], [6.382, 2.563, 20.516], [4.27, 9.57, 24.626], [2.54, 7.393, 20.437], [6.019, 9.888, 22.807], [6.017, 1.915, 22.617], [9.52, 9.887, 22.806], [7.814, 5.998, 21.033], [7.3, 0.605, 20.588], [6.42, 0.948, 16.964], [2.518, 8.42, 24.197], [4.265, 7.13, 24.564], [4.233, 2.84, 20.458], [9.52, 3.171, 24.199], [1.73, 3.381, 20.072], [4.269, 5.755, 23.096], [7.771, 4.321, 24.627], [7.771, 7.129, 24.567], [4.27, 1.881, 24.574], [9.376, 7.232, 20.503], [2.518, 4.64, 22.808], [6.478, 2.404, 18.381], [9.894, 9.051, 20.28], [9.52, 4.635, 22.804], [6.019, 3.17, 24.2], [9.52, 8.42, 24.198], [9.963, 4.517, 19.276], [0.769, 7.129, 24.571], [4.27, 0.508, 23.101], [2.513, 7.166, 22.613], [5.903, 4.538, 19.834], [0.77, 1.88, 24.572], [2.212, 8.887, 18.978], [4.03, 3.392, 15.813], [9.159, 10.432, 19.074], [2.521, 1.918, 22.619], [2.805, 6.313, 18.82], [10.026, 2.835, 20.554], [2.519, 3.172, 24.201], [0.738, 1.047, 21.017], [0.769, 6.456, 20.906], [2.631, 1.537, 20.476], [6.02, 4.638, 22.809], [6.02, 7.164, 22.615], [5.818, 9.766, 19.962], [8.101, 3.261, 20.926], [4.021, 5.848, 20.996], [9.535, 1.832, 19.041], [7.77, 0.505, 23.099], [0.768, 5.757, 23.097], [4.524, 8.165, 20.144], [5.241, 9.95, 18.065], [7.769, 1.879, 24.569], [0.77, 0.508, 23.1], [3.663, 5.108, 14.55], [7.771, 5.755, 23.097], [9.522, 7.163, 22.615], [6.019, 8.42, 24.197], [2.52, 9.892, 22.81], [1.781, 10.038, 17.996], [7.185, 8.289, 20.097], [4.083, 8.0, 17.591], [6.165, 1.337, 13.015], [7.484, 5.174, 14.607], [2.35, 0.837, 18.593], [7.788, 10.202, 17.769], [1.078, 5.872, 14.741], [3.69, 7.177, 13.018], [2.3, 2.612, 15.258], [10.256, 5.565, 15.374], [8.199, 4.777, 17.451], [6.005, 4.176, 15.859], [4.301, 0.338, 20.958], [2.455, 9.708, 16.656], [4.005, 7.378, 15.548], [1.477, 3.823, 13.698], [9.109, 6.56, 15.312], [7.554, 1.334, 15.282], [2.328, 0.306, 14.524], [0.083, 5.269, 16.951], [9.493, 5.311, 18.093], [4.283, 6.517, 14.316], [5.783, 6.397, 14.075]]}, "structure_after_r2SCAN": {"cell_angstrom": [10.5, 10.5, 30.0], "elements": "Si O Si O O O O O O Si O O O O Si Si O Si O Si O O O O Si O Si Si O O Si O O Si Si Si O O O Si O Si O O O Si Si Si Si O O O O O O O O O O O Si Si O O Si O O Si O O O O Hf O O O O O O O O O O O Hf Hf Hf O Hf O O O O O Hf Hf O O Hf O Hf O O O Hf O O O O Hf Hf O O Hf O O O O Hf Hf O O Hf Hf O O Hf O O Hf O O O Hf Hf O O O Hf O Hf O Hf O P O Dy O Dy O O O O O P O O O O O Dy O O Dy O P P O", "tags": "111010101100101011100001100001100000100110101101111001101110001000011100111121222112111212221112212122221211222122212111211211122111122112212222111111111111111111111111", "positions_angstrom": [[5.086, 0.211, 12.698], [10.457, 1.066, 10.536], [2.717, 8.393, 11.996], [9.895, 1.526, 6.301], [7.583, 3.246, 13.196], [2.95, 8.216, 5.579], [5.793, 9.426, 12.034], [3.954, 6.67, 9.004], [9.773, 3.271, 11.826], [7.518, 1.621, 13.526], [7.539, 0.433, 5.533], [5.524, 9.154, 5.504], [1.53, 7.275, 11.788], [8.316, 4.594, 7.945], [6.74, 8.977, 10.852], [4.426, 3.384, 8.827], [3.242, 3.159, 12.784], [7.218, 4.552, 9.105], [2.089, 2.463, 10.507], [0.412, 2.685, 6.844], [1.203, 8.597, 7.49], [1.874, 0.763, 8.468], [1.94, 2.366, 6.428], [7.344, 6.031, 9.767], [8.211, 6.467, 11.047], [10.326, 4.081, 6.279], [7.068, 9.426, 5.974], [8.041, 10.284, 8.574], [0.317, 2.795, 8.473], [5.804, 8.264, 9.776], [10.149, 1.615, 12.049], [9.375, 7.399, 7.524], [2.1, 6.208, 7.073], [9.219, 7.242, 5.907], [4.06, 9.236, 6.234], [2.875, 1.327, 7.278], [0.869, 1.704, 13.053], [3.12, 4.274, 8.498], [8.546, 5.795, 5.582], [8.225, 3.802, 11.808], [8.826, 0.994, 12.762], [1.636, 7.568, 6.3], [7.865, 7.96, 11.443], [5.764, 4.244, 8.474], [7.608, 3.531, 10.344], [3.472, 2.386, 11.402], [8.265, 1.59, 6.41], [4.286, 8.223, 9.27], [0.622, 6.878, 10.553], [4.575, 3.044, 10.396], [7.575, 10.157, 10.101], [0.289, 7.352, 5.374], [3.415, 0.221, 6.235], [9.783, 6.09, 10.978], [3.277, 8.742, 10.45], [9.588, 9.929, 8.238], [7.855, 5.362, 12.205], [4.58, 10.412, 14.158], [2.23, 9.578, 12.899], [7.849, 1.303, 7.988], [10.303, 8.498, 8.288], [2.657, 5.803, 8.548], [1.422, 5.898, 9.572], [7.112, 9.356, 7.606], [8.732, 4.411, 6.401], [4.313, 8.902, 7.785], [8.168, 8.371, 5.373], [1.041, 1.742, 9.5], [3.909, 0.854, 11.743], [0.066, 8.197, 9.826], [4.19, 2.051, 7.924], [7.878, 3.098, 5.908], [5.867, 5.04, 17.474], [3.761, 4.669, 17.33], [4.242, 1.992, 15.641], [9.645, 4.464, 14.485], [0.622, 4.95, 24.148], [9.051, 7.372, 17.935], [4.123, 4.95, 24.148], [0.623, 10.199, 24.149], [9.375, 2.541, 22.139], [5.465, 7.012, 17.787], [0.01, 10.721, 17.5], [7.623, 10.198, 24.148], [5.846, 7.223, 19.85], [2.933, 5.148, 19.135], [6.116, 3.16, 20.113], [4.124, 10.198, 24.148], [2.423, 8.113, 20.032], [5.874, 10.516, 22.329], [5.872, 2.543, 22.139], [9.374, 10.515, 22.328], [7.672, 6.633, 20.572], [7.25, 1.131, 20.309], [5.937, 1.424, 16.573], [2.372, 9.048, 23.719], [4.12, 7.758, 24.086], [3.944, 3.641, 19.995], [9.374, 3.799, 23.721], [1.393, 3.992, 19.607], [4.124, 6.383, 22.618], [7.626, 4.949, 24.149], [7.626, 7.757, 24.089], [4.125, 2.509, 24.095], [9.309, 7.685, 19.995], [2.373, 5.268, 22.33], [6.026, 2.849, 18.042], [9.729, 9.525, 19.843], [9.374, 5.263, 22.326], [5.874, 3.798, 23.722], [9.374, 9.048, 23.72], [9.567, 5.193, 18.893], [0.624, 7.757, 24.092], [4.125, 1.136, 22.623], [2.368, 7.794, 22.135], [5.899, 5.123, 19.438], [0.624, 2.508, 24.094], [1.961, 9.612, 18.713], [3.69, 3.866, 15.448], [8.886, 11.005, 18.811], [2.375, 2.546, 22.14], [2.555, 7.045, 18.369], [9.773, 3.437, 20.117], [2.374, 3.8, 23.723], [0.59, 1.622, 20.548], [0.694, 6.956, 20.446], [2.465, 2.193, 19.998], [5.875, 5.266, 22.33], [5.874, 7.792, 22.137], [5.76, 10.391, 19.393], [7.86, 3.807, 20.541], [3.847, 6.481, 20.494], [9.284, 2.405, 18.632], [7.625, 1.133, 22.621], [0.623, 6.385, 22.619], [4.371, 8.828, 19.682], [4.854, 10.472, 17.545], [7.624, 2.507, 24.091], [0.625, 1.136, 22.622], [3.668, 5.442, 14.118], [7.626, 6.383, 22.619], [9.377, 7.791, 22.137], [5.874, 9.048, 23.718], [2.375, 10.52, 22.331], [1.513, 10.665, 17.645], [6.987, 8.868, 19.586], [3.828, 8.546, 17.157], [6.249, 1.318, 12.614], [7.399, 5.258, 14.484], [2.128, 1.501, 18.103], [7.262, 10.832, 17.766], [1.006, 6.062, 14.355], [3.91, 7.459, 12.672], [1.895, 3.167, 15.137], [10.161, 5.849, 14.968], [7.907, 5.336, 16.931], [5.804, 4.245, 15.597], [4.239, 1.113, 20.431], [2.17, 10.194, 16.326], [3.86, 7.683, 15.198], [1.218, 3.979, 13.334], [9.025, 6.83, 14.778], [7.316, 1.397, 15.078], [2.571, 0.772, 14.343], [-0.124, 5.694, 16.585], [9.19, 5.896, 17.613], [4.334, 6.837, 14.034], [5.846, 6.689, 14.003]]}, "notes_on_the_results": {"known_limit": "Where our DFT code holds a lanthanide's 4f shell in the core, it uses pslibrary's PAW files with an added f projector. That projector was set by agreement with VASP, so a repeat in VASP isn't wholly independent. "}, "run_times": ["melt and quench of 2 cells with the learned potential PET-MAD, 64 runs (168 atoms): 2,572 to 6,268 s each on 4 vCPUs (AMD EPYC, Intel Xeon).", "r²SCAN relaxation in our DFT code, 128 runs (168 atoms): 143 to 1,090 s each on 16 vCPUs (AMD EPYC, Intel Xeon).", "HSE06 single point in our DFT code, 4 runs (168 atoms): 658 to 1,428 s each on 16 vCPUs (AMD EPYC, Intel Xeon)."]}